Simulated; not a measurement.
{"material": "HfIr₃ on 3C-SiC(001)", "family": "contacts to silicon carbide", "design": {"semiconductor": "3C-SiC", "face": "(001)", "contact": "HfIr3"}, "name": "HfIr₃ on 3C-SiC(001)", "semiconductor": "3C-SiC", "semiconductor_face": "(001)", "contact": "HfIr3", "contact_structure": "relaxed from COD 1522740", "contact_space_group": "Pm-3m", "spin": "none, so any magnetic order is left out", "terminating_element": null, "segregated_element": null, "method": "Periodic cells of alternating semiconductor and contact, each with two interfaces and its own orientation of the contact, which takes the strain. The learned potential PET-MAD chose each cell's endings and arrangement. Our DFT code then relaxed all but the semiconductor's middle in r²SCAN (PAW, 480 eV). A barrier joins r²SCAN's Fermi level to the bulk's HSE06 band edges through the electrostatic potential in that middle, with spin–orbit coupling in the valence edge. It and the interface energy are means of the cell's two interfaces. The interface energy is against the bulk semiconductor and the strained contact, whose strain energy is the learned potential's, at the chemical potentials given, which are in the middle of any range that is left free, and against the pure element for any added atoms. That with no reservoir has each cell at the potentials that favour it least, of those that the two crystals allow. A relaxation has settled once its forces are under 0.12 eV/Å and the next step promises under 0.03 eV, or once they are under 0.35 eV/Å and two steps have gained under 0.03 eV.", "check_against_measurements": {"summary": "This method failed its comparison with measurements on such contacts. Against 8 published barriers of cleanly laid or reacted contacts on bare 6H-SiC, it was 0.39 eV off (root mean square), and 0.18 eV too high on average. Seven more, on oxygen-covered 3C-SiC, were 0.71 eV too low. Over all 15, the difference between two contacts was 0.51 eV off, which is worse than the 0.41 eV of predicting none, and had the right sign in only 12 of 23 pairs that differ by 0.2 eV or more. Most compounds, and interface energies, are unchecked. The calculated gaps are 0.11 to 0.14 eV under the measured ones in Hara's thesis (Kyoto University). So these values are this method's, and aren't known to be a real contact's.", "properties": {}}, "notes": ["with one cell, the barrier is that of the arrangement found, and another search could give a different one", "every interface is clean and at 0 K; the search lets the outer 3 to 4 Å of each crystal mix, which for a reactive metal can take up most or all of the contact, as that may be only 11 Å thick", "the search is short and can miss the lowest arrangement, and the barriers have no image lowering or band bending", "the k-mesh is shifted to leave out the zone's centre, so states at a band's very edge aren't sampled; a negative barrier means that the Fermi level lies in the band, and its size is rough", "VASP supplied the band edges' small steps from the k-mesh to the true extrema, and the spin–orbit shift"], "electron_barrier_eV": 0.52, "hole_barrier_eV": 1.7, "hse06_band_gap_eV": 2.22, "interface_energy_J_per_m2": 1.83, "interface_energy_with_no_reservoir_J_per_m2": 2.72, "values_are": "means over the cells", "cells_without_a_result": 0, "barrier_standard_error_eV": 0.27, "barrier_standard_error_is": "from the 0.27 eV by which such a contact's cells usually scatter", "chemical_potentials_against_the_elements_eV": {"Si": -0.36, "C": -0.36, "Hf": -1.7, "Ir": -0.57}, "cells": [{"contact_face": "(100)", "contact_strains_percent": [-1.2, -1.2], "area_angstrom2": 75.8, "formula": "C72Hf20Ir50Si80", "electron_barrier_eV": 0.52, "hole_barrier_eV": 1.7, "interface_energy_J_per_m2": 1.83, "k_mesh": [4, 4, 1], "largest_force_eV_per_angstrom": 0.119, "relaxation_settled": true, "thickest_mixed_layer_angstrom": 0.0, "contact_atoms": 70, "contact_atoms_over_3.6_angstrom_from_the_semiconductors": 50, "structure_from_the_learned_potential": {"lattice_angstrom": [[6.157, 6.157, 0.0], [-6.157, 6.157, 0.0], [4.527, -1.63, 35.952]], "species": ["Ir", "Ir", "Ir", "Ir", "Ir", "Ir", "Ir", "Ir", "Ir", "Ir", "Hf", "Ir", "Hf", "Hf", "Hf", "Hf", "Ir", "Ir", "Ir", "Ir", "Si", "Si", "Si", "Si", "Si", "Si", "Si", "Si", "C", "C", "C", "C", "C", "C", "C", "C", "Si", "Si", "Si", "Si", "Si", "Si", "Si", "Si", "C", "C", "C", "C", "C", "C", "C", "C", "Si", "Si", "Si", "Si", "Si", "Si", "Si", "Si", "C", "C", "C", "C", "C", "C", "C", "C", "Si", "Si", "Si", "Si", "Si", "Si", "Si", "Si", "C", "C", "C", "C", "C", "C", "C", "C", "Si", "Si", "Si", "Si", "Si", "Si", "Si", "Si", "C", "C", "C", "C", "C", "C", "C", "C", "Si", "Si", "Si", "Si", "Si", "Si", "Si", "Si", "C", "C", "C", "C", "C", "C", "C", "C", "Si", "Si", "Si", "Si", "Si", "Si", "Si", "Si", "C", "C", "C", "C", "C", "C", "C", "C", "Si", "Si", "Si", "Si", "Si", "Si", "Si", "Si", "C", "C", "C", "C", "C", "C", "C", "C", "Si", "Si", "Si", "Si", "Si", "Si", "Si", "Si", "C", "C", "C", "C", "C", "C", "C", "C", "Si", "Si", "Si", "Si", "Si", "Si", "Si", "Si", "Ir", "Ir", "Ir", "Hf", "Ir", "Hf", "Hf", "Hf", "Ir", "Hf", "Ir", "Ir", "Ir", "Ir", "Ir", "Ir", "Ir", "Ir", "Ir", "Ir", "Hf", "Hf", "Hf", "Hf", "Hf", "Ir", "Ir", "Ir", "Ir", "Ir", "Ir", "Ir", "Ir", "Ir", "Ir", "Ir", "Ir", "Ir", "Ir", "Ir", "Hf", "Hf", "Hf", "Hf", "Hf", "Ir", "Ir", "Ir", "Ir", "Ir"], "cartesian_positions_angstrom": [[0.318, 10.248, -14.58], [2.757, 5.323, -14.567], [5.254, 6.571, -14.567], [-2.16, 9.005, -14.554], [1.536, 7.791, -14.544], [1.542, 1.63, -14.512], [-3.377, 5.349, -14.502], [-2.125, 2.856, -14.496], [0.314, 4.077, -14.48], [-0.932, 6.574, -14.466], [3.389, 7.157, -12.652], [4.614, 4.708, -12.639], [-5.272, 5.885, -12.633], [2.198, 3.513, -12.623], [-0.292, 8.447, -12.61], [-1.538, 4.704, -12.585], [2.13, 9.651, -12.588], [0.967, 5.952, -12.524], [-2.807, 7.27, -12.368], [-0.269, 2.111, -12.339], [1.529, 1.568, -10.558], [1.674, 7.657, -10.492], [-4.083, 4.472, -10.399], [4.611, 4.641, -10.393], [0.982, 4.786, -10.374], [-1.68, 7.611, -10.326], [-1.555, 1.628, -10.324], [-1.512, 4.62, -10.0], [-4.601, 6.138, -9.422], [1.522, 3.121, -9.411], [-1.54, 9.238, -9.321], [4.622, 6.16, -9.287], [1.582, 9.196, -9.273], [1.508, 6.19, -9.228], [-1.538, 6.237, -9.094], [-1.552, 3.016, -9.084], [3.052, 3.112, -8.239], [-6.129, 6.135, -8.24], [0.023, 9.238, -8.218], [3.065, 6.152, -8.189], [-3.124, 6.184, -8.158], [0.036, 3.061, -8.158], [0.024, 6.213, -8.097], [3.051, 9.195, -8.095], [0.007, 10.774, -7.121], [3.078, 4.616, -7.107], [-3.114, 7.738, -7.104], [0.036, 1.506, -7.102], [0.022, 4.618, -7.073], [-3.108, 4.629, -7.071], [0.007, 7.747, -7.051], [3.07, 7.66, -7.044], [-1.535, 10.774, -6.014], [-1.553, 7.72, -6.001], [-1.525, 1.522, -5.999], [-1.54, 4.621, -5.996], [1.525, 10.779, -5.985], [1.55, 4.616, -5.985], [-4.618, 7.699, -5.982], [1.538, 7.7, -5.962], [-1.536, 3.074, -4.912], [-1.543, 6.168, -4.912], [-4.619, 6.16, -4.896], [1.539, 3.08, -4.895], [1.538, 6.153, -4.892], [1.539, 9.243, -4.89], [-1.543, 9.246, -4.904], [4.623, 6.148, -4.906], [0.0, 0.0, -3.81], [0.0, 3.079, -3.81], [-3.079, 3.079, -3.81], [-3.079, 6.157, -3.81], [3.079, 3.079, -3.81], [3.079, 6.157, -3.81], [0.0, 6.157, -3.81], [0.0, 9.236, -3.81], [0.0, 1.539, -2.721], [0.0, 4.618, -2.721], [-3.079, 4.618, -2.721], [-3.079, 7.696, -2.721], [3.079, 4.618, -2.721], [3.079, 7.696, -2.721], [0.0, 7.696, -2.721], [0.0, 10.775, -2.721], [1.539, 10.775, -1.633], [1.539, 1.539, -1.633], [4.618, 7.696, -1.633], [-1.539, 4.618, -1.633], [-1.539, 7.696, -1.633], [4.618, 4.618, -1.633], [1.539, 4.618, -1.633], [1.539, 7.696, -1.633], [-4.618, 6.157, -0.544], [1.539, 3.079, -0.544], [-1.539, 3.079, -0.544], [-1.539, 6.157, -0.544], [-1.539, 9.236, -0.544], [4.618, 6.157, -0.544], [1.539, 6.157, -0.544], [1.539, 9.236, -0.544], [-3.079, 3.079, 0.544], [-3.079, 6.157, 0.544], [0.0, 0.0, 0.544], [0.0, 3.079, 0.544], [0.0, 6.157, 0.544], [0.0, 9.236, 0.544], [3.079, 3.079, 0.544], [3.079, 6.157, 0.544], [-3.079, 4.618, 1.633], [-3.079, 7.696, 1.633], [0.0, 1.539, 1.633], [0.0, 4.618, 1.633], [0.0, 7.696, 1.633], [0.0, 10.775, 1.633], [3.079, 4.618, 1.633], [3.079, 7.696, 1.633], [4.618, 7.696, 2.721], [-1.539, 4.618, 2.721], [-4.618, 4.618, 2.721], [1.539, 1.539, 2.721], [1.539, 4.618, 2.721], [1.539, 7.696, 2.721], [-1.539, 7.696, 2.721], [4.618, 4.618, 2.721], [-1.539, 3.079, 3.81], [-1.539, 6.157, 3.81], [-4.618, 6.157, 3.81], [1.539, 3.079, 3.81], [1.539, 6.157, 3.81], [1.539, 9.236, 3.81], [-1.539, 9.236, 3.81], [4.618, 6.157, 3.81], [-0.0, -0.002, 4.895], [-0.014, 3.064, 4.908], [-3.076, 3.081, 4.919], [-3.079, 6.141, 4.898], [3.079, 3.075, 4.903], [3.081, 6.167, 4.897], [-0.0, 6.154, 4.879], [0.013, 9.247, 4.905], [0.04, 7.688, 5.955], [-0.046, 4.621, 5.963], [3.081, 4.637, 5.981], [-3.086, 7.667, 5.98], [0.036, 10.807, 6.01], [3.085, 7.696, 6.016], [-0.036, 1.504, 6.013], [-3.074, 4.622, 6.03], [-1.495, 7.667, 7.005], [1.488, 4.636, 7.008], [4.639, 4.651, 7.066], [-4.639, 7.647, 7.069], [1.549, 7.681, 7.098], [-1.537, 4.637, 7.129], [-4.592, 4.641, 7.148], [4.589, 7.669, 7.15], [-1.472, 9.221, 7.994], [1.468, 3.076, 8.004], [1.511, 6.122, 8.136], [-1.498, 6.197, 8.181], [1.543, 9.237, 8.197], [-1.535, 3.077, 8.234], [4.577, 6.136, 8.321], [-4.594, 6.168, 8.331], [3.084, 3.091, 8.908], [-0.082, 9.212, 9.231], [0.096, 2.936, 9.237], [2.911, 5.594, 9.282], [3.062, 9.222, 9.305], [-2.93, 6.692, 9.308], [0.04, 6.296, 9.398], [6.134, 6.142, 9.468], [-0.563, 10.503, 11.251], [0.434, 1.802, 11.275], [1.754, 5.578, 11.436], [2.998, 3.076, 11.493], [-1.946, 6.745, 11.498], [-0.744, 4.32, 11.516], [4.189, 6.812, 11.53], [-4.339, 5.496, 11.539], [2.993, 9.23, 11.55], [0.544, 8.0, 11.562], [1.13, 3.681, 13.377], [3.628, 4.925, 13.388], [-1.311, 8.646, 13.406], [-3.802, 7.392, 13.41], [6.074, 6.155, 13.422], [-0.087, 6.146, 13.454], [-1.299, 2.452, 13.462], [2.381, 7.371, 13.477], [1.133, 9.867, 13.476], [-2.545, 4.931, 13.49], [-0.693, 4.306, 15.47], [4.228, 6.768, 15.461], [2.987, 3.082, 15.434], [-4.405, 5.552, 15.468], [0.52, 8.007, 15.467], [1.764, 5.525, 15.427], [0.54, 1.844, 15.426], [-0.717, 10.475, 15.43], [-1.933, 6.789, 15.43], [2.991, 9.234, 15.431], [1.156, 3.689, 17.43], [6.07, 6.159, 17.438], [-1.326, 8.627, 17.428], [-2.548, 4.928, 17.429], [2.377, 7.387, 17.428], [-0.082, 6.157, 17.424], [-1.316, 2.461, 17.434], [3.603, 4.917, 17.432], [-3.772, 7.398, 17.433], [1.144, 9.851, 17.432], [-0.697, 4.319, 19.393], [4.216, 6.764, 19.394], [2.994, 3.085, 19.426], [-4.398, 5.551, 19.393], [0.52, 8.0, 19.399], [1.757, 5.531, 19.442], [0.545, 1.85, 19.436], [-0.718, 10.465, 19.439], [-1.927, 6.788, 19.437], [2.989, 9.237, 19.434]]}, "structure_relaxed_in_r2scan": {"lattice_angstrom": [[6.157, 6.157, 0.0], [-6.157, 6.157, 0.0], [4.514, -1.661, 35.958]], "species": ["Ir", "Ir", "Ir", "Ir", "Ir", "Ir", "Ir", "Ir", "Ir", "Ir", "Hf", "Ir", "Hf", "Hf", "Hf", "Hf", "Ir", "Ir", "Ir", "Ir", "Si", "Si", "Si", "Si", "Si", "Si", "Si", "Si", "C", "C", "C", "C", "C", "C", "C", "C", "Si", "Si", "Si", "Si", "Si", "Si", "Si", "Si", "C", "C", "C", "C", "C", "C", "C", "C", "Si", "Si", "Si", "Si", "Si", "Si", "Si", "Si", "C", "C", "C", "C", "C", "C", "C", "C", "Si", "Si", "Si", "Si", "Si", "Si", "Si", "Si", "C", "C", "C", "C", "C", "C", "C", "C", "Si", "Si", "Si", "Si", "Si", "Si", "Si", "Si", "C", "C", "C", "C", "C", "C", "C", "C", "Si", "Si", "Si", "Si", "Si", "Si", "Si", "Si", "C", "C", "C", "C", "C", "C", "C", "C", "Si", "Si", "Si", "Si", "Si", "Si", "Si", "Si", "C", "C", "C", "C", "C", "C", "C", "C", "Si", "Si", "Si", "Si", "Si", "Si", "Si", "Si", "C", "C", "C", "C", "C", "C", "C", "C", "Si", "Si", "Si", "Si", "Si", "Si", "Si", "Si", "C", "C", "C", "C", "C", "C", "C", "C", "Si", "Si", "Si", "Si", "Si", "Si", "Si", "Si", "Ir", "Ir", "Ir", "Hf", "Ir", "Hf", "Hf", "Hf", "Ir", "Hf", "Ir", "Ir", "Ir", "Ir", "Ir", "Ir", "Ir", "Ir", "Ir", "Ir", "Hf", "Hf", "Hf", "Hf", "Hf", "Ir", "Ir", "Ir", "Ir", "Ir", "Ir", "Ir", "Ir", "Ir", "Ir", "Ir", "Ir", "Ir", "Ir", "Ir", "Hf", "Hf", "Hf", "Hf", "Hf", "Ir", "Ir", "Ir", "Ir", "Ir"], "cartesian_positions_angstrom": [[0.329, 10.275, -14.575], [2.749, 5.352, -14.557], [5.25, 6.596, -14.56], [-2.157, 9.037, -14.538], [1.538, 7.823, -14.539], [1.539, 1.664, -14.508], [-3.371, 5.374, -14.515], [-2.13, 2.885, -14.485], [0.315, 4.111, -14.487], [-0.924, 6.608, -14.473], [3.373, 7.168, -12.653], [4.617, 4.736, -12.643], [-5.269, 5.916, -12.644], [2.19, 3.543, -12.622], [-0.277, 8.497, -12.606], [-1.526, 4.739, -12.618], [2.14, 9.691, -12.567], [0.966, 5.99, -12.47], [-2.799, 7.29, -12.375], [-0.281, 2.127, -12.322], [1.537, 1.571, -10.56], [1.73, 7.635, -10.44], [-4.214, 4.452, -10.407], [4.608, 4.634, -10.419], [1.031, 4.8, -10.359], [-1.698, 7.585, -10.342], [-1.572, 1.622, -10.322], [-1.461, 4.604, -10.03], [-4.6, 6.125, -9.415], [1.521, 3.112, -9.393], [-1.533, 9.223, -9.328], [4.62, 6.15, -9.282], [1.572, 9.178, -9.257], [1.523, 6.192, -9.199], [-1.538, 6.214, -9.102], [-1.562, 3.021, -9.087], [3.055, 3.103, -8.233], [-6.131, 6.125, -8.232], [0.013, 9.228, -8.202], [3.075, 6.14, -8.165], [-3.12, 6.175, -8.159], [0.029, 3.053, -8.158], [0.021, 6.209, -8.092], [3.053, 9.188, -8.087], [0.008, 10.767, -7.111], [3.082, 4.603, -7.093], [-3.113, 7.725, -7.102], [0.034, 1.503, -7.099], [0.019, 4.613, -7.074], [-3.107, 4.622, -7.071], [0.003, 7.737, -7.042], [3.072, 7.658, -7.036], [-1.533, 10.768, -6.008], [-1.555, 7.714, -5.998], [-1.524, 1.52, -5.996], [-1.54, 4.617, -5.996], [1.527, 10.775, -5.984], [1.547, 4.611, -5.984], [-4.618, 7.695, -5.984], [1.538, 7.695, -5.961], [-1.536, 3.072, -4.91], [-1.543, 6.163, -4.911], [-4.618, 6.156, -4.895], [1.538, 3.075, -4.895], [1.538, 6.15, -4.891], [1.54, 9.24, -4.889], [-1.543, 9.241, -4.9], [4.624, 6.146, -4.904], [0.0, 0.0, -3.81], [0.0, 3.079, -3.81], [-3.079, 3.079, -3.81], [-3.079, 6.157, -3.81], [3.079, 3.079, -3.81], [3.079, 6.157, -3.81], [0.0, 6.157, -3.81], [0.0, 9.236, -3.81], [0.0, 1.539, -2.721], [0.0, 4.618, -2.721], [-3.079, 4.618, -2.721], [-3.079, 7.696, -2.721], [3.079, 4.618, -2.721], [3.079, 7.696, -2.721], [0.0, 7.696, -2.721], [0.0, 10.775, -2.721], [1.539, 10.775, -1.633], [1.539, 1.539, -1.633], [4.618, 7.696, -1.633], [-1.539, 4.618, -1.633], [-1.539, 7.696, -1.633], [4.618, 4.618, -1.633], [1.539, 4.618, -1.633], [1.539, 7.696, -1.633], [-4.618, 6.157, -0.544], [1.539, 3.079, -0.544], [-1.539, 3.079, -0.544], [-1.539, 6.157, -0.544], [-1.539, 9.236, -0.544], [4.618, 6.157, -0.544], [1.539, 6.157, -0.544], [1.539, 9.236, -0.544], [-3.079, 3.079, 0.544], [-3.079, 6.157, 0.544], [0.0, 0.0, 0.544], [0.0, 3.079, 0.544], [0.0, 6.157, 0.544], [0.0, 9.236, 0.544], [3.079, 3.079, 0.544], [3.079, 6.157, 0.544], [-3.079, 4.618, 1.633], [-3.079, 7.696, 1.633], [0.0, 1.539, 1.633], [0.0, 4.618, 1.633], [0.0, 7.696, 1.633], [0.0, 10.775, 1.633], [3.079, 4.618, 1.633], [3.079, 7.696, 1.633], [4.618, 7.696, 2.721], [-1.539, 4.618, 2.721], [-4.618, 4.618, 2.721], [1.539, 1.539, 2.721], [1.539, 4.618, 2.721], [1.539, 7.696, 2.721], [-1.539, 7.696, 2.721], [4.618, 4.618, 2.721], [-1.539, 3.079, 3.81], [-1.539, 6.157, 3.81], [-4.618, 6.157, 3.81], [1.539, 3.079, 3.81], [1.539, 6.157, 3.81], [1.539, 9.236, 3.81], [-1.539, 9.236, 3.81], [4.618, 6.157, 3.81], [0.0, -0.0, 4.896], [-0.013, 3.065, 4.905], [-3.074, 3.084, 4.915], [-3.079, 6.145, 4.896], [3.079, 3.078, 4.903], [3.082, 6.165, 4.897], [0.0, 6.156, 4.878], [0.012, 9.249, 4.904], [0.038, 7.691, 5.95], [-0.039, 4.619, 5.955], [3.084, 4.636, 5.984], [-3.083, 7.669, 5.98], [0.035, 10.807, 6.008], [3.093, 7.7, 6.004], [-0.028, 1.507, 6.011], [-3.072, 4.623, 6.02], [-1.492, 7.671, 6.998], [1.488, 4.638, 7.004], [4.644, 4.646, 7.069], [-4.636, 7.656, 7.068], [1.557, 7.693, 7.078], [-1.532, 4.631, 7.112], [-4.586, 4.643, 7.142], [4.594, 7.673, 7.143], [-1.48, 9.214, 7.998], [1.483, 3.08, 8.012], [1.505, 6.138, 8.113], [-1.483, 6.192, 8.165], [1.547, 9.238, 8.195], [-1.526, 3.084, 8.236], [4.586, 6.138, 8.306], [-4.586, 6.175, 8.323], [3.092, 3.144, 8.939], [-0.081, 9.206, 9.234], [0.112, 2.922, 9.252], [2.9, 5.648, 9.272], [3.066, 9.228, 9.33], [-2.912, 6.576, 9.316], [0.056, 6.342, 9.354], [6.131, 6.152, 9.47], [-0.572, 10.492, 11.234], [0.422, 1.818, 11.285], [1.728, 5.58, 11.387], [2.978, 3.087, 11.526], [-1.974, 6.753, 11.475], [-0.781, 4.338, 11.518], [4.172, 6.804, 11.533], [-4.358, 5.502, 11.551], [2.979, 9.232, 11.554], [0.548, 7.988, 11.561], [1.109, 3.688, 13.383], [3.605, 4.929, 13.398], [-1.325, 8.64, 13.395], [-3.815, 7.4, 13.423], [6.053, 6.154, 13.419], [-0.106, 6.152, 13.45], [-1.32, 2.458, 13.449], [2.364, 7.365, 13.467], [1.12, 9.866, 13.469], [-2.559, 4.945, 13.485], [-0.706, 4.308, 15.466], [4.221, 6.772, 15.461], [2.977, 3.084, 15.439], [-4.422, 5.548, 15.469], [0.505, 8.004, 15.459], [1.752, 5.534, 15.435], [0.527, 1.851, 15.425], [-0.727, 10.471, 15.43], [-1.95, 6.784, 15.444], [2.975, 9.235, 15.435], [1.141, 3.696, 17.436], [6.057, 6.16, 17.436], [-1.34, 8.624, 17.438], [-2.562, 4.926, 17.433], [2.363, 7.391, 17.432], [-0.097, 6.16, 17.432], [-1.332, 2.463, 17.435], [3.595, 4.919, 17.43], [-3.791, 7.399, 17.432], [1.133, 9.852, 17.436], [-0.709, 4.324, 19.4], [4.209, 6.765, 19.403], [2.984, 3.083, 19.429], [-4.41, 5.553, 19.408], [0.516, 7.995, 19.406], [1.752, 5.533, 19.442], [0.528, 1.853, 19.423], [-0.722, 10.465, 19.432], [-1.944, 6.787, 19.437], [2.978, 9.24, 19.432]]}}], "notes_on_the_results": {"notes": ["the search could add or remove atoms at the chemical potentials given, as if from a reservoir, and the interface energy includes what that gained; had the two crystals been their only source, with pure elements left over, the same cells would give 2.72 J/m², or less if those elements reacted in turn"]}, "run_times": ["structure search with the learned potential PET-MAD (222 atoms): 1,941 s on 16 vCPUs (AMD EPYC).", "r²SCAN relaxation in our DFT code (222 atoms): 214 s on 16 vCPUs (AMD EPYC).", "r²SCAN single point in our DFT code (222 atoms): 1,353 s on 16 vCPUs (AMD EPYC)."]}